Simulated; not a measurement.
{"formula": "LaCo2GeN", "space_group": "Cmcm", "property": "magnetic ground state among collinear orders", "method": {"name": "r²SCAN", "program": "dft", "known_error": "On metals of V to Ni other than oxides and halides in our tests, it told rightly whether a magnet has a net moment or is an antiferromagnet in 82 of 96, made strong magnets' net moments 14% too large on average, and gave moments to 13 of 22 that have no magnetic order. Its competing phases and elements may have used any of our builds. Put on one zero, their energies agreed within 0.13 meV per atom in nine of ten, but about one magnetic run in fifty ended in another state."}, "notes": ["The moments are spins alone, and a site's is that within a sphere whose radius is about 0.4 of its atom's shortest bond.", "Plain r²SCAN's moments in the antiferromagnetic metals that we tested were about right where the measured ones are large, but 1 to 2 μB too high where those are about 2 μB or less. Plain r²SCAN also gives moments, small or large, to many metals that have no magnetic order.", "r²SCAN puts the magnetic metals Cr, Fe and Co too low in energy beside many of their compounds, so this crystal's energy above the hull may be too high."], "caution": "Some of these results are doubtful; see the notes after them.", "values": {"magnetic_order": "antiferromagnetic", "kind_of_order_is_decided_in_this_method": true, "net_moment_μB_per_formula_unit": 0.0, "site_moments_μB": {"Co": [1.3, -1.3]}, "list_of_orders": [{"order": "the ground state's order (spins opposed in none of the Co–Co pairs at 2.63 Å, half at 2.83 Å and all at 3.71 Å)", "energy_meV_per_magnetic_atom": -12.9}, {"order": "spins opposed in none of the Co–Co pairs at 2.63 Å, none at 2.83 Å and all at 3.71 Å", "energy_meV_per_magnetic_atom": -9.9}, {"order": "parallel spins", "energy_meV_per_magnetic_atom": 0}, {"order": "spins opposed in all of the Co–Co pairs at 2.63 Å, none at 2.83 Å and none at 3.71 Å", "energy_meV_per_magnetic_atom": 0.4}]}, "structure": {"cell": {"a": 3.849, "b": 11.12, "c": 6.896}, "sites": [["La", "4c", 0, 0.4478, 0.25], ["Co", "8f", 0, 0.1606, 0.0586], ["Ge", "4c", 0, 0.7264, 0.25], ["N", "4a", 0, 0, 0]], "relaxed_in": "r²SCAN", "starting_structure": "a calculated one from the Alexandria database"}, "ground_state": {"method": "r²SCAN", "program": "dft", "energy_above_hull_meV_per_atom": 61}, "notes_on_the_results": {"notes": ["By their coarse meshes of k-points, the list's energies can be several meV off.", "Spins are parallel out to 2.64 Å, and opposed in half of the Co–Co pairs at 2.88 Å and in all at 3.66 Å. The spins form (110) layers 1.2 to 2.5 Å apart, two up and two down. The pairs that N bridges at over 140° are Co–N–Co at 3.66 Å (180°), all opposed.", "This is the lowest state found from 14 collinear starts. The list's distances and energies, per Co, are from rougher runs with fewer k-points, on the structure relaxed from parallel spins. With the two compared states relaxed and with the full k-points, this state lies 18.7 meV per Co below parallel spins. The list leaves out further states, from +2.7 up.", "In its magnetic order, a distortion shifts atoms by up to 0.01 Å, which is averaged out in the structure that is given."]}}